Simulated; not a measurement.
{"formula": "FeRhCu", "space_group": "P4/nmm", "property": "Bader charges", "method": {"name": "r²SCAN, with Bader's analysis of the density", "program": "our DFT code", "known_error": "In our tests on over 100 crystals, our DFT code's and VASP's mean charges of an element differed by 0.01 e in the median, and by about 0.3 e at most, in perchlorates, where our DFT code's match a calculation with all the electrons."}, "notes": ["A Bader charge is not an oxidation state: in a salt it's usually smaller, and in an alloy it also counts how the atoms share the space.", "Our own script averages the atoms' charges, and gives any maximum of the density on a bond between two like atoms of a non-metal or metalloid to those atoms.", "Electrons between the atoms, as in an electride, count as an atom's unless the density has a maximum there.", "The remaining notes are on the crystal's structure and ground state.", "r²SCAN puts the magnetic metals Cr, Fe and Co too low in energy beside many of their compounds, so one that has been made can seem unstable, most of all where that element is among its competing phases.", "r²SCAN can give a metal moments that are too large, or that the real one lacks, and can choose the wrong order."], "caution": "The crystal's structure or ground state is in some doubt; see the notes after the results.", "values": {"mean_charges_e": {"Fe": 0.41, "Rh": -0.51, "Cu": 0.09}, "mean_basin_volumes_Å3": {"Fe": 10.9, "Rh": 15.9, "Cu": 11.1}}, "structure": {"origin_choice": 2, "cell": {"a": 2.951, "c": 8.697}, "sites": [["Fe", "2c", 0.25, 0.25, 0.0846], ["Rh", "2c", 0.25, 0.25, 0.7508], ["Cu", "2c", 0.25, 0.25, 0.4274]], "relaxed_in": "r²SCAN", "starting_structure": "a calculated one from the Alexandria database"}, "ground_state": {"method": "r²SCAN", "program": "our DFT code", "energy_above_hull_meV_per_atom": 78, "magnetic_order": "ferromagnetic"}, "notes_on_the_results": {"notes": ["The remaining notes are on the crystal's structure and ground state.", "The ground state leaves out spin–orbit coupling, which is strong on Rh, and can change or remove the moments, and with them the order and any gap."]}, "run_times": {"this_property": ["Our DFT code, r²SCAN single point with Bader charges (6 atoms, 1,152 k-points, spin-polarised): 42 s on 4 vCPUs (AMD EPYC)."]}}